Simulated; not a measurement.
{"formula": "SrCu2(TeO3)2Cl2", "space_group": "P2_1", "property": "refractive index and optical absorption", "method": {"name": "r²SCAN by independent particles, moved to HSE06's gap, without excitons, local fields, phonons or spin–orbit coupling", "program": "dft", "known_error": "We have no test on magnets, and in our tests on 54 other crystals with direct gaps over 1.2 eV, it missed the refractive index measured below the gap by 3% on average."}, "notes": ["The onsets share the error of HSE06's gap. In our tests on nine magnetic oxides of copper, HSE06's gap was always wider than the measured one, by 1.4 eV on average.", "Coordinates of k are in the reciprocal axes of the conventional cell.", "The remaining notes are on the crystal's structure and ground state.", "r²SCAN can choose the wrong magnetic order, or give one to a crystal that really has none."], "caution": "Some of these results are doubtful; see the notes after them.", "values": {"refractive_index_at_long_wavelengths": 1.94, "electronic_permittivity": 3.77, "refractive_index_at_589_nm": 1.99, "refractive_index_at_589_nm_by_polarisation": {"at 29° from c": 1.98, "along b": 1.98, "at 36° from a": 2.01}, "birefringence_at_long_wavelengths": 0.028, "birefringence_at_589_nm": 0.035, "abbe_number": 23, "onset_of_direct_absorption_at_1_per_μm_eV": 3.39, "onset_above_band_gap_eV": 0.0, "onset_of_direct_absorption_at_10_per_μm_eV": 3.69, "direct_absorption_at_589_nm_per_μm": 0, "efficiency_of_an_ideal_solar_cell_0.5_μm_thick_by_direct_absorption_percent": 1.7}, "structure": {"cell": {"a": 7.229, "b": 7.299, "c": 8.277, "beta": 96.81}, "sites": [["Sr", "2a", 0.1265, 0, 0.0619], ["Cu", "2a", 0.318, 0.9882, 0.5854], ["Cu", "2a", 0.3599, 0.5068, 0.086], ["Te", "2a", 0.131, 0.6389, 0.3847], ["Te", "2a", 0.3526, 0.3648, 0.7673], ["Cl", "2a", 0.0988, 0.7536, 0.767], ["Cl", "2a", 0.45, 0.2697, 0.3783], ["O", "2a", 0.1286, 0.1738, 0.6246], ["O", "2a", 0.1429, 0.6243, 0.1581], ["O", "2a", 0.1916, 0.8893, 0.3867], ["O", "2a", 0.2014, 0.3394, 0.9405], ["O", "2a", 0.4596, 0.1253, 0.7586], ["O", "2a", 0.4621, 0.943, 0.0631]], "relaxed_in": "r²SCAN", "starting_structure": "a calculated one from the Materials Project"}, "ground_state": {"method": "r²SCAN", "program": "dft", "energy_above_hull_meV_per_atom": 0, "magnetic_order": "ferrimagnetic"}, "notes_on_the_results": {"notes": ["Every transition is moved up by 2.07 eV, which makes the least direct gap 3.39 eV, as in HSE06. That is also its band gap.", "The transition across r²SCAN's least direct gap, at the zone-boundary point k = (0.5, 0, 0), is weak: its Kane energy 2|p|²/m is 0.08 eV, as a mean over polarisations. No transition at that point up to 3.0 eV higher has a mean Kane energy of 1 eV.", "The polarisations' onsets lie close together: their spread, from where one reaches 1 per μm to where all do, is 0.05 eV.", "Up to 10 eV, the mean ε₂, smoothed by 0.1 eV, has peaks of 0.94 at 4.0 eV, 1.0 at 5.0 eV and 4.2 at 7.4 eV.", "The shift exceeds the gap that it corrects, so the strength of the absorption near the edge is uncertain. Where that absorption is strong, the index is uncertain too, even at long wavelengths. In a magnet one shift for all transitions is crude, and those within an ion's own shell, which colour many such crystals, are missing. If p, d or f levels of Te form a band edge, spin–orbit coupling mixes them, which can brighten a weak or forbidden transition, though not one that parity forbids.", "The remaining notes are on the crystal's structure and ground state.", "Its opposed Cu moments are equal, as in an antiferromagnet, and it counts as ferrimagnetic only because no symmetry relates their sites.", "Without a U, the gap in r²SCAN of a compound with moments on an open d shell can be several times too narrow."]}, "run_times": {"this_property": ["HSE06 single point with band energies (26 atoms, 3×3×3 k-mesh, bands at 7 k-points, spin-polarised): 3.1 min on 16 vCPUs (AMD EPYC).", "r²SCAN single point with independent-particle optics, 2 runs (26 atoms, 96 k-points, spin-polarised): 2.2 min (1 k-point for the optics, 45 empty bands) and 34 min (98 empty bands, k·p interpolation between the k-points) on 16 vCPUs (AMD EPYC).", "Together these used 10 vCPU-hours."]}}